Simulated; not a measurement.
{"title": "NH₃ forming from NH₂ and a neighbouring NH, on bare β-Si₃N₄(0001) (after 3 HF)", "sort": "an anion's removal by a neighbour's proton", "process": "chemical etching, by neutral molecules or atoms in a vacuum, with no ions, light or solvent", "equation": "*NH₂ + *NH → *N + NH₃(g)", "notation": "A star marks an atom that is bound to the rest of the solid, a dot a dangling bond, and (g) one molecule or atom in the gas.", "surface": "bare β-Si₃N₄(0001). The surface had already been through *Si + *N + HF(g) → *Si–F + *N–H. Then came *Si + *NH + HF(g) → *Si–F + *NH–H. Then came *Si + *N + HF(g) → *Si–F + *N–H. Each earlier step gave the lowest such product that a search found, whatever its barrier.", "series": [{"series": "An anion takes a neighbour's proton and leaves (the earlier steps: 3 × HF)", "what_changes": "the surface and its site", "here": "bare β-Si₃N₄(0001); NH₂"}], "method": {"slab": "The slab was cut from the bulk crystal, with five atomic planes. Its lowest layers are held at the bulk's places, and their cut bonds are capped with H. Its top was annealed with the learned potential PET-MAD-S 1.6, and r²SCAN+rVV10 then chose among several forms. For this record DFT relaxed all but the 60 held atoms of the slab's 129 (Si₄₅N₆₀H₂₁F₃), in a periodic cell of 13.16 by 13.16 Å at 120° (1.50 nm²) that is 20 Å high.", "dft": "Plane-wave PAW DFT, with a cutoff of 570 eV (around which the plane waves fade out), the Γ point alone, Gaussian smearing of 0.01 eV and a dipole correction. Each gas is one molecule in a box, at the same cutoff. Structures were converged on r²SCAN+rVV10's own forces, to 0.03 eV/Å unless a doubt says otherwise, by our optimiser, in which a learned potential only chooses the next point. Each energy is then a single point with a search for lower electronic states, magnetic ones included. The values in HSE06-D3(BJ), rev-vdW-DF2, RPBE and ωB97M-V are such single points on r²SCAN+rVV10's structures, and not those methods' own minima or saddles. RPBE has no dispersion term, so can put a state that dispersion binds, as it does a large adsorbed molecule, far too high.", "search": "Paths were searched with the potential PET-MAD (PET-MAD-S 1.6, learned from r²SCAN without spin), with D3(BJ) added. From 1 choice of reacting atoms it relaxed 96 poses with the bonds half made, tried to climb from 2 of them to saddles, and drove the bonds from 10 other starts, and found 12 paths, repeats included. 2 of the lowest paths were then tried in DFT. The record gives the lowest, preferring those without side reactions. Each saddle has a negative curvature in DFT, and was followed down on both sides. A lower path, or another reaction altogether, may exist. Beside those counts, a second search from 21 new starts, with another learned potential, offered DFT one further path. The lowest product was also sought by a second search, from new starts.", "zero_point_terms": "They are harmonic, from the vibrations of 17 atoms at and around the reacting bonds, with all the others held.", "warnings": "The optimiser's points go through the program's interface for dynamics, which can warn of a trajectory's energy whenever the search jumps to an unrelated structure. A real change of electronic state at a given structure shows against its single point, and is then listed as a doubt."}, "known_errors": ["This sort of step hasn't been checked against measurements. Where 17 saddles from the same search were set against experiments, mostly for small molecules on silicon and metals, r²SCAN+rVV10's energy from the gas was off by 0.38 eV on average (70% of their mean size), and too low in 16.", "In a random 44 steps with a whole barrier, a harder search from another seed moved that by a mean 0.04 eV (3%), and lowered no highest saddle by over 0.05 eV, but in two it found only a barrier 0.3 or 0.5 eV (5 or 48%) higher. Of eight with a partial or stray path, it lowered one by 1.05 eV (75% of those barriers' mean). Of 11 with no barrier, it gave a saddle in one. ", "Energies are electronic ones, extrapolated to no smearing, with no zero-point, thermal or entropy terms and no spin–orbit coupling. They hold for this slab and coverage, and the slab's size wasn't varied for this case.", "A surface that earlier steps prepared may not be in its lowest form. "], "doubts": ["This is the cleaved face, whose threefold Si and twofold N atoms have states in the gap. The crystal's own narrow channels run straight through the slab, to its held back."], "reacting_bonds": {"mechanism_searched": "A proton moves from NH to NH₂, which leaves as NH₃.", "site_and_mechanism": "directly", "bonds_to_form": ["N97–H129"], "bonds_to_break": ["N73–H129"], "bonds_free_to_break_or_stay": ["N97–Si70", "N97–Si86"]}, "outcome": "One saddle was found on the path. The step's largest rise is from the path's end to the products apart.", "values": [{"quantity": "barrier", "definition": "The energy of the saddle less that of the surface before the step. The path itself starts 0.08 eV above the latter, and no barrier between those two was calculated.", "eV": {"r²SCAN+rVV10": 1.05, "HSE06-D3(BJ)": 0.98, "rev-vdW-DF2": 0.94, "RPBE": 0.93, "ωB97M-V": 1.19}, "agreement": "The slab's 4 methods with dispersion span 0.25 eV, or 24% of r²SCAN+rVV10's value.", "zero_point_term_to_add_eV": {"r²SCAN+rVV10": -0.15}}, {"quantity": "reverse barrier", "definition": "The energy of the saddle less that of the path's end.", "eV": {"r²SCAN+rVV10": 1.27, "HSE06-D3(BJ)": 1.29, "rev-vdW-DF2": 1.19, "RPBE": 1.18, "ωB97M-V": 1.4}, "agreement": "The slab's 4 methods with dispersion span 0.21 eV, or 17% of r²SCAN+rVV10's value.", "zero_point_term_to_add_eV": {"r²SCAN+rVV10": -0.16}}, {"quantity": "largest rise", "definition": "Each method's own largest rise from one state to a later one, between the reactants and the products, among the states that it calculated. In r²SCAN+rVV10 it's from the path's end to the products apart.", "eV": {"r²SCAN+rVV10": 2.47, "HSE06-D3(BJ)": 2.54, "rev-vdW-DF2": 2.16, "RPBE": 1.35, "ωB97M-V": 2.49}, "agreement": "The slab's 4 methods with dispersion span 0.38 eV, or 15% of r²SCAN+rVV10's value.", "zero_point_term_to_add_eV": {"r²SCAN+rVV10": -0.18}}, {"quantity": "reaction energy", "definition": "The energy of the products apart less that of the surface before the step. It's negative where the step releases energy. The surface after was relaxed from this path's end, and may not be in its lowest form.", "eV": {"r²SCAN+rVV10": 2.25, "HSE06-D3(BJ)": 2.23, "rev-vdW-DF2": 1.92, "RPBE": 1.09, "ωB97M-V": 2.28}, "agreement": "The slab's 4 methods with dispersion agree on the sign, and span 0.36 eV, or 16% of r²SCAN+rVV10's value. RPBE, without dispersion, has the same sign as r²SCAN+rVV10.", "zero_point_term_to_add_eV": {"r²SCAN+rVV10": -0.17}}, {"quantity": "reaction energy before anything leaves", "definition": "The energy of the path's end less that of the surface before the step.", "eV": {"r²SCAN+rVV10": -0.22, "HSE06-D3(BJ)": -0.31, "rev-vdW-DF2": -0.24, "RPBE": -0.25, "ωB97M-V": -0.21}, "agreement": "The slab's 4 methods with dispersion agree on the sign, and span 0.10 eV, or 45% of r²SCAN+rVV10's value. RPBE, without dispersion, has the same sign as r²SCAN+rVV10.", "zero_point_term_to_add_eV": {"r²SCAN+rVV10": 0.01}}, {"quantity": "desorption energy of what leaves", "definition": "The energy of the products apart less that of the path's end. It includes the surface's relaxation afterwards, and no barrier to it was searched for.", "eV": {"r²SCAN+rVV10": 2.47, "HSE06-D3(BJ)": 2.54, "rev-vdW-DF2": 2.16, "RPBE": 1.35, "ωB97M-V": 2.49}, "agreement": "The slab's 4 methods with dispersion agree on the sign, and span 0.38 eV, or 15% of r²SCAN+rVV10's value. RPBE, without dispersion, has the same sign as r²SCAN+rVV10.", "zero_point_term_to_add_eV": {"r²SCAN+rVV10": -0.18}}], "rate_constants": {"about": "log₁₀ of rates in s⁻¹ over one saddle at one site, by harmonic transition-state theory. Each takes its method's energies, and r²SCAN+rVV10's quantum vibrations of the atoms that the zero-point terms cover, with those under 50 cm⁻¹ raised to that. The spread is that of the methods with dispersion. It isn't the whole error, since tunnelling, other paths, anharmonic motion and the other atoms' entropy are left out. None is given where a barrier is too low for the theory, or from a molecule that the method binds by under 3kT. They haven't been checked against measurements, and aren't rates of growth or etching.", "tables": [{"of": "From the surface before the step over the saddle. The products lie above this saddle, so the whole step can be far slower.", "rates": [{"celsius": 25, "log10_per_second": {"r²SCAN+rVV10": -2.4, "HSE06-D3(BJ)": -1.4, "rev-vdW-DF2": -0.7, "RPBE": -0.5, "ωB97M-V": -4.9}, "spread_in_decades": 4.2}, {"celsius": 250, "log10_per_second": {"r²SCAN+rVV10": 4.3, "HSE06-D3(BJ)": 4.9, "rev-vdW-DF2": 5.3, "RPBE": 5.4, "ωB97M-V": 2.9}, "spread_in_decades": 2.4}, {"celsius": 600, "log10_per_second": {"r²SCAN+rVV10": 7.9, "HSE06-D3(BJ)": 8.3, "rev-vdW-DF2": 8.5, "RPBE": 8.6, "ωB97M-V": 7.1}, "spread_in_decades": 1.4}]}, {"of": "Backwards from the path's end over the saddle.", "rates": [{"celsius": 25, "log10_per_second": {"r²SCAN+rVV10": -6.0, "HSE06-D3(BJ)": -6.5, "rev-vdW-DF2": -4.6, "RPBE": -4.6, "ωB97M-V": -8.2}, "spread_in_decades": 3.6}, {"celsius": 250, "log10_per_second": {"r²SCAN+rVV10": 2.2, "HSE06-D3(BJ)": 1.9, "rev-vdW-DF2": 3.0, "RPBE": 3.0, "ωB97M-V": 0.9}, "spread_in_decades": 2.1}, {"celsius": 600, "log10_per_second": {"r²SCAN+rVV10": 6.6, "HSE06-D3(BJ)": 6.4, "rev-vdW-DF2": 7.1, "RPBE": 7.1, "ωB97M-V": 5.8}, "spread_in_decades": 1.3}]}]}, "notes": ["A separate search over sites and conformers found no product of this equation alone that lies more than 0.05 eV below this path's."], "states": {"about": "All of these are r²SCAN+rVV10's, unless a key names another method. An atom's number is its place in the cell, and a bonded neighbour is any atom within about 1.3 times the sum of the covalent radii, which at a saddle can be a mere contact. Energies count from the surface before the step, with any arriving gas far away. An imaginary wavenumber is from DFT's curvature along a direction that the optimiser's model gave, so its size is a lower limit. Stiff vibrations are the harmonic ones above 1300 cm⁻¹, of the atoms around the reacting bonds alone. A slab's gap and edges are those of the whole thin slab at its k-points, surface states and underside included, so they aren't the material's own. Where a molecule has no bound empty level, its LUMO is a state of its box. The dipole is the whole cell's, and is positive where its positive end is on top.", "in_order": [{"state": "the surface before the step", "is": "a minimum", "energy_eV": 0.0, "lengths_Å": {"N97–H129": 2.59, "N73–H129": 1.03, "N97–Si70": 1.84, "N97–Si86": 1.86}, "stiff_vibrations_per_cm": [1589, 3279, 3296, 3328], "bonded_neighbours_Å": {"Si70": "N84 1.69, N55 1.71, N73 1.81, N97 1.84", "N73": "H129 1.03, Si70 1.81, Si67 1.88, Si64 1.88", "Si86": "F124 1.57, N80 1.71, N95 1.71, N97 1.86", "N97": "H125 1.03, H127 1.03, Si70 1.84, Si86 1.86", "H129": "N73 1.03"}, "bader_charges_e": {"Si70": 3.19, "N73": -2.04, "Si86": 3.24, "N97": -1.73, "H129": 0.42}, "gap_eV": {"r²SCAN+rVV10": 2.54, "HSE06-D3(BJ)": 3.43}, "band_edges_from_the_vacuum_eV": {"r²SCAN+rVV10": {"highest_filled": -6.17, "lowest_empty": -3.63}, "HSE06-D3(BJ)": {"highest_filled": -6.76, "lowest_empty": -3.32}}, "dipole_e_Å": -1.36}, {"state": "the path's start", "is": "a minimum", "energy_eV": 0.08, "lengths_Å": {"N97–H129": 2.53, "N73–H129": 1.03, "N97–Si70": 1.7, "N97–Si86": 2.75}, "other_bonds_since_the_reactants": "Si86–N101 and Si89–N105 formed"}, {"state": "the saddle", "is": "a saddle", "energy_eV": 1.05, "lengths_Å": {"N97–H129": 1.37, "N73–H129": 1.33, "N97–Si70": 1.77, "N97–Si86": 3.23}, "angles_deg": {"N73–H129–N97": 129, "Si70–N97–H129": 71, "Si86–N97–H129": 145}, "imaginary_wavenumber_per_cm": 1482, "stiff_vibrations_per_cm": [1473, 1561, 1767, 3458, 3521], "bonded_neighbours_Å": {"Si70": "N84 1.69, N55 1.72, N97 1.77, N73 1.79, H129 1.86", "N73": "H129 1.33, Si67 1.78, Si64 1.79, Si70 1.79", "Si86": "F124 1.57, N95 1.70, N101 1.73, N80 1.74", "N97": "H125 1.01, H127 1.02, Si70 1.77", "H129": "N73 1.33, Si70 1.86"}, "bader_charges_e": {"Si70": 3.19, "N73": -2.25, "Si86": 3.25, "N97": -1.56, "H129": 0.48}, "gap_eV": {"r²SCAN+rVV10": 2.76, "HSE06-D3(BJ)": 3.65}, "dipole_e_Å": -1.33, "other_bonds_since_the_reactants": "Si86–N101 and Si89–N105 formed"}, {"state": "the path's end", "is": "a minimum", "energy_eV": -0.22, "lengths_Å": {"N97–H129": 1.02, "N73–H129": 2.85, "N97–Si70": 1.84, "N97–Si86": 3.01}, "stiff_vibrations_per_cm": [1409, 1586, 1668, 3278, 3389, 3431], "bonded_neighbours_Å": {"Si70": "N73 1.69, N84 1.70, N55 1.73, N97 1.84", "N73": "Si70 1.69, Si64 1.74, Si67 1.75", "Si86": "F124 1.58, N95 1.70, N101 1.71, N80 1.74", "N97": "H129 1.02, H127 1.02, H125 1.02, Si70 1.84", "H129": "N97 1.02"}, "bader_charges_e": {"Si70": 3.21, "N73": -2.4, "Si86": 3.25, "N97": -1.4, "H129": 0.49}, "gap_eV": {"r²SCAN+rVV10": 2.82, "HSE06-D3(BJ)": 3.71}, "dipole_e_Å": -1.19, "other_bonds_since_the_reactants": "Si86–N101 and Si89–N105 formed"}, {"state": "the surface after the step", "is": "a minimum", "bonded_neighbours_Å": {"Si70": "N73 1.65, N84 1.66, N55 1.69", "N73": "Si70 1.65, Si64 1.77, Si67 1.79", "Si86": "F124 1.57, N95 1.69, N101 1.74, N80 1.75"}, "bader_charges_e": {"Si70": 3.06, "N73": -2.35, "Si86": 3.25}, "gap_eV": {"r²SCAN+rVV10": 2.34, "HSE06-D3(BJ)": 3.26}, "band_edges_from_the_vacuum_eV": {"r²SCAN+rVV10": {"highest_filled": -6.57, "lowest_empty": -4.23}, "HSE06-D3(BJ)": {"highest_filled": -7.15, "lowest_empty": -3.89}}, "dipole_e_Å": -1.53, "other_bonds_since_the_reactants": "Si86–N101 and Si89–N105 formed"}, {"state": "the leaving gas", "is": "a molecule of NH₃", "lengths_Å": {"N97–H129": 1.01}, "stiff_vibrations_per_cm": [1669, 1669, 3475, 3591, 3592], "bonded_neighbours_Å": {"N97": "H125 1.01, H127 1.01, H129 1.01", "H129": "N97 1.01"}, "bader_charges_e": {"N97": -1.05, "H129": 0.35}, "homo_lumo_gap_eV": {"r²SCAN+rVV10": 6.23, "HSE06-D3(BJ)": 6.76}}]}, "structures": {"about": "Positions in Å of the reacting groups and the atoms that hold them, with the vacuum along +z. The minima and saddles are r²SCAN+rVV10's. The slab is periodic in its plane, so two bonded atoms may be printed a cell apart.", "the path's start": "N55 -0.23 9.99 10.13; Si64 -1.48 13.10 11.62; Si67 -4.05 11.20 11.63; Si70 -1.17 9.91 11.59; N73 -2.21 11.41 11.81; N80 1.99 8.96 11.59; N84 -2.26 8.60 11.56; Si86 2.48 9.79 13.05; N95 2.04 11.39 13.33; N97 -0.26 9.88 13.03; N101 4.15 10.27 12.80; F124 2.20 8.89 14.31; H125 -0.65 10.36 13.84; H127 0.00 8.96 13.35; H129 -2.26 11.43 12.85", "the saddle": "N55 -0.22 9.98 10.13; Si64 -1.53 13.07 11.61; Si67 -3.99 11.21 11.65; Si70 -1.23 9.94 11.52; N73 -2.22 11.42 11.69; N80 1.95 8.96 11.62; N84 -2.23 8.58 11.59; Si86 2.51 9.77 13.05; N95 1.97 11.36 13.28; N97 -0.68 10.24 13.17; N101 4.14 10.28 12.80; F124 2.16 8.92 14.34; H125 0.20 10.67 13.39; H127 -0.90 9.54 13.87; H129 -1.70 11.12 12.88", "the path's end": "N55 -0.22 9.97 10.14; Si64 -1.54 13.02 11.62; Si67 -3.96 11.21 11.64; Si70 -1.30 10.00 11.49; N73 -2.22 11.41 11.60; N80 1.97 8.97 11.62; N84 -2.26 8.60 11.58; Si86 2.57 9.77 13.04; N95 1.99 11.35 13.27; N97 -0.44 9.88 13.12; N101 4.18 10.29 12.80; F124 2.20 8.93 14.33; H125 0.31 10.56 13.28; H127 -0.03 8.96 13.28; H129 -1.15 10.01 13.84"}, "run_times": ["search for the lowest product with the learned potential PET-MAD and D3(BJ), 4 runs (125 to 129 atoms): 225 to 878 s each on 16 vCPUs (AMD EPYC, Intel Xeon).", "r²SCAN+rVV10 relaxation, with the learned potential PET-MAD choosing the steps, 12 runs (123 to 129 atoms): 31 to 122 s each on 16 vCPUs (AMD EPYC, Intel Xeon).", "r²SCAN+rVV10 single point, with a search for lower electronic states, 16 runs (123 to 129 atoms): 37 to 569 s each on 16 vCPUs (AMD EPYC, Intel Xeon).", "r²SCAN+rVV10 relaxation of a molecule in the DFT code, with the learned potential PET-MAD choosing the steps, 3 runs (2 to 4 atoms): 11 to 22 s each on 8 vCPUs (AMD EPYC).", "r²SCAN+rVV10 single point of a molecule in the DFT code, with a search for lower electronic states, 3 runs (2 to 4 atoms): 17 to 21 s each on 8 vCPUs (AMD EPYC).", "relaxations with the learned potential PET-MAD and D3(BJ) (129 atoms): 386 s on 8 vCPUs (AMD EPYC).", "search for the step's paths with the learned potential PET-MAD and D3(BJ) (129 atoms): 1,753 s on 16 vCPUs (Intel Xeon).", "starts for a second search with the learned potential PET-MAD and D3(BJ) (129 atoms): 341 s on 8 vCPUs (AMD EPYC).", "searches for saddles and their ends with a learned potential, and not DFT (129 atoms): 16 s on one shared H100.", "single points on a second search's paths with the learned potential PET-MAD and D3(BJ) (129 atoms): 63 s on 4 vCPUs (AMD EPYC).", "r²SCAN+rVV10 search for saddles and their ends in the DFT code, with the learned potential PET-MAD choosing the steps (129 atoms): 292 s on 16 vCPUs (AMD EPYC).", "first guesses at the step's saddles with the learned potential PET-MAD and D3(BJ) (129 atoms): 271 s on 16 vCPUs (Intel Xeon).", "relaxations with a learned potential, and not DFT (125 atoms): 13 s on one shared H100.", "checks of the proposed structures with the learned potential PET-MAD and D3(BJ) (129 atoms): 44 s on 8 vCPUs (Intel Xeon).", "rev-vdW-DF2 single point of a molecule in the DFT code, with a search for lower electronic states (4 atoms): 10 s on 8 vCPUs (AMD EPYC).", "RPBE single point of a molecule in the DFT code, with a search for lower electronic states (4 atoms): 7 s on 8 vCPUs (AMD EPYC).", "HSE06-D3(BJ) single point of a molecule in the DFT code, with a search for lower electronic states (4 atoms): 10 s on 8 vCPUs (AMD EPYC).", "ωB97M-V single point of a molecule in the DFT code, with a search for lower electronic states (4 atoms): 29 s on 8 vCPUs (AMD EPYC).", "rev-vdW-DF2 single point, with a search for lower electronic states (129 atoms): 34 s on 16 vCPUs (AMD EPYC).", "RPBE single point, with a search for lower electronic states (129 atoms): 22 s on 16 vCPUs (AMD EPYC).", "HSE06-D3(BJ) single point, with a search for lower electronic states (129 atoms): 16 s on one H100.", "ωB97M-V single point, with a search for lower electronic states (129 atoms): 27 s on one H200.", "rev-vdW-DF2 single points on 3 structures in the DFT code, with a search for lower electronic states (129 atoms): 114 s on 16 vCPUs (AMD EPYC).", "RPBE single points on 3 structures in the DFT code, with a search for lower electronic states (129 atoms): 56 s on 16 vCPUs (AMD EPYC).", "HSE06-D3(BJ) single points on 3 structures in the DFT code, with a search for lower electronic states (129 atoms): 42 s on one H200.", "ωB97M-V single points on 3 structures in the DFT code, with a search for lower electronic states (129 atoms): 72 s on one H200.", "r²SCAN+rVV10 force constants by finite differences in the DFT code, 4 runs (125 to 129 atoms): 871 to 1,348 s each on 16 vCPUs (AMD EPYC 9755, Intel Xeon Platinum 8488C).", "r²SCAN+rVV10 force constants by finite differences in the DFT code (4 atoms): 42 s on 8 vCPUs (AMD EPYC)."]}